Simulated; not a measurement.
{"formula": "C14H24N2O16S2", "space_group": "P-1", "property": "Bader charges", "method": {"name": "r²SCAN+rVV10, with Bader's analysis of the density", "program": "our DFT code", "known_error": "In our tests on over 100 crystals, our DFT code's and VASP's mean charges of an element differed by 0.01 e in the median, and by about 0.3 e at most, in perchlorates, where our DFT code's match a calculation with all the electrons."}, "notes": ["Sites are numbered by element in the order of the structure's list, and are given only where an element's atoms differ by 0.05 e or more.", "A Bader charge is not an oxidation state: in a salt it's usually smaller, and in an alloy it also counts how the atoms share the space.", "Our own script averages the atoms' charges, and gives any maximum of the density on a bond between two like atoms of a non-metal or metalloid to those atoms.", "The remaining notes are on the crystal's structure and ground state.", "In a crystal of molecules, the gap in r²SCAN+rVV10 was typically 35 to 45% narrower than by G₀W₀ in our tests."], "values": {"mean_charges_e": {"C": 0.29, "H": 0.48, "O": -1.3, "N": -0.83, "S": 3.38}, "charges_of_unlike_sites_e": {"C1": -0.02, "C2": 0.01, "C3": -0.19, "C4": 0.62, "C5": 0.0, "C6": 0.0, "C7": 1.64, "H1": 0.1, "H2": 0.1, "H3": 0.62, "H4": 0.11, "H5": 0.64, "H6": 0.63, "H7": 0.55, "H8": 0.64, "H9": 0.66, "H10": 0.55, "H11": 0.65, "H12": 0.55, "O1": -1.41, "O2": -1.41, "O3": -1.2, "O4": -1.41, "O5": -1.24, "O6": -1.25, "O7": -1.23, "O8": -1.27}, "mean_basin_volumes_Å3": {"C": 9.5, "H": 3.0, "O": 17.4, "N": 11.9, "S": 5.1}}, "structure": {"cell": {"a": 6.976, "b": 6.97, "c": 11.237, "alpha": 78.76, "beta": 79.6, "gamma": 78.31}, "sites": [["C", "2i", 0.0757, 0.1526, 0.2198], ["C", "2i", 0.1183, 0.2789, 0.1113], ["C", "2i", 0.122, 0.9465, 0.2235], ["C", "2i", 0.2087, 0.2014, 0.0046], ["C", "2i", 0.2116, 0.8676, 0.1194], ["C", "2i", 0.2558, 0.9932, 0.0092], ["C", "2i", 0.3493, 0.9122, 0.8978], ["H", "2i", 0.0057, 0.2125, 0.3024], ["H", "2i", 0.0803, 0.4383, 0.1067], ["H", "2i", 0.195, 0.4313, 0.6456], ["H", "2i", 0.2483, 0.7086, 0.1217], ["H", "2i", 0.3104, 0.2412, 0.8378], ["H", "2i", 0.3078, 0.5468, 0.535], ["H", "2i", 0.3433, 0.0626, 0.5927], ["H", "2i", 0.308, 0.4455, 0.313], ["H", "2i", 0.4568, 0.6758, 0.8306], ["H", "2i", 0.4148, 0.9115, 0.4201], ["H", "2i", 0.4728, 0.543, 0.6696], ["H", "2i", 0.4778, 0.144, 0.3875], ["O", "2i", 0.0644, 0.5935, 0.3284], ["O", "2i", 0.1023, 0.1271, 0.5672], ["O", "2i", 0.2482, 0.3264, 0.901], ["O", "2i", 0.2525, 0.7596, 0.424], ["O", "2i", 0.3296, 0.4465, 0.6076], ["O", "2i", 0.3858, 0.0217, 0.7983], ["O", "2i", 0.3912, 0.7181, 0.9112], ["O", "2i", 0.4454, 0.3758, 0.303], ["N", "2i", 0.4894, 0.0015, 0.5646], ["S", "2i", 0.078, 0.7836, 0.3622]], "relaxed_in": "r²SCAN+rVV10", "starting_structure": "a measured one from the Crystallography Open Database"}, "ground_state": {"method": "r²SCAN+rVV10", "program": "our DFT code", "energy_above_hull_meV_per_atom": 138, "magnetic_order": "none"}, "notes_on_the_results": {"notes": ["The remaining notes are on the crystal's structure and ground state.", "Its volume ends 6% smaller than in the measured structure from which it began. The calculation leaves out thermal and zero-point expansion."]}, "run_times": {"this_property": ["Our DFT code, r²SCAN+rVV10 single point with Bader charges (58 atoms, 90 k-points): 38 s on 16 vCPUs (AMD EPYC)."]}}